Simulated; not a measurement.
{"formula": "SrGeO3", "space_group": "Pm-3m", "property": "thermal expansion", "method": {"name": "the quasi-harmonic approximation to first order (Grüneisen's relation), by finite displacements in r²SCAN", "program": "The DFT code for the forces and stresses, with our own scripts for the phonons and their sums", "known_error": "In our test of r²SCAN on 31 insulators without moments, mostly simple and all bonded in three dimensions, the mean coefficient near 300 K was typically 9% from the measured one, and nine in ten were within 20%."}, "notes": ["The phonons are frozen waves at 5 special wavevectors, in supercells of up to 20 atoms, with the crystal pulled and pushed by up to 0.8%.", "The modes and the stiffness are kept as at 0 K, so above 300 K a real crystal's coefficient usually rises further than these do.", "The full quasi-harmonic approximation, which lets the crystal soften as it swells, tends to overshoot in insulators. Here the full approximation takes each frequency as a straight line in the strain. In our test on seven cubic crystals, a fifth to a third of its rise over the first-order value came from that simplification.", "The listed modes are at the volume of 0 K, and their Grüneisen parameters are for pressure from all sides. A single mode's is less sure than a group's, above all at a low frequency.", "Left out are defects, melting and other changes of phase, and any anharmonicity beyond the modes' shift with strain.", "A mean coefficient is over the directions, and at one temperature unless a range is named. The bulk moduli are Reuss's bound. Those at 0 and 300 K are the static lattice's at those temperatures' volumes, so they have only the softening that comes from swelling. The modes are grouped by frequency, and their Grüneisen parameters are weighted by heat capacity. Those, the thermal pressures and any compliances are at the volume of 0 K with zero-point motion, and the mean coefficient is the thermal pressure over three times the modulus there.", "Wavevectors q are in the reciprocal axes of the conventional cell.", "The remaining notes are on the crystal's structure and ground state.", "The measured crystal that matches it was made under high pressure, and may be only metastable at normal pressure.", "A real form can lie above another if it is made at high pressure or temperature. DFT can also misrank two forms, as r²SCAN puts rutile above anatase, and hcp Co above bcc."], "caution": "The crystal's structure or ground state is in some doubt; see the notes after the results.", "values": {"mean_linear_expansion_at_300_K_1e-6_per_K": 11.7, "mean_linear_expansion_by_temperature_1e-6_per_K": {"100 K": 5.3, "200 K": 9.6, "300 K": 11.7, "400 K": 12.7, "500 K": 13.2, "700 K": 13.8, "1000 K": 14.1, "1300 K": 14.2}, "mean_linear_expansion_from_300_to_1000_K_1e-6_per_K": 13.5, "fully_quasi_harmonic_expansion_at_300_K_1e-6_per_K": 12.6, "mean_gruneisen_parameter_at_300_K": 2.17, "mean_frequency_by_third_of_the_modes_cm-1": {"lowest": 152, "middle": 289, "highest": 538}, "gruneisen_parameter_by_third_of_the_modes": {"lowest": 2.4, "middle": 2.0, "highest": 2.1}, "part_of_mean_expansion_by_third_of_the_modes_1e-6_per_K": {"lowest": 5.1, "middle": 3.8, "highest": 2.8}, "thermal_pressure_at_300_K_MPa_per_K": 6.5, "zero_point_swelling_percent_of_volume": 0.97, "volume_at_300_K_Å3_per_atom": 11.17, "density_at_300_K_g_per_cm3": 6.19, "static_bulk_modulus_GPa": 193, "bulk_modulus_at_0_K_GPa": 185, "bulk_modulus_at_300_K_GPa": 180, "heat_capacity_at_constant_pressure_at_300_K_J_per_K_mol_atoms": 20.4, "specific_heat_at_300_K_J_per_g_K": 0.49, "calculated_wavevectors": [{"at": "q = (1/4, 0, 0)", "percent_of_zone": 12.5, "modes_as_cm-1_and_gruneisen_parameter": [[95, 1.5], [95, 1.5], [138, 2.0], [178, 1.89], [178, 1.89], [226, 2.16], [278, 2.55], [278, 2.55], [303, 1.51], [303, 1.51], [306, 1.5], [476, 1.28], [603, 2.58], [603, 2.58], [722, 1.87]]}, {"at": "q = (1/4, 1/4, 0)", "percent_of_zone": 25.0, "modes_as_cm-1_and_gruneisen_parameter": [[101, 2.3], [118, 1.9], [158, 2.1], [186, 1.66], [198, 3.03], [225, 1.98], [257, 1.73], [295, 2.19], [312, 1.49], [319, 2.27], [352, 1.33], [480, 1.16], [526, 2.91], [604, 2.57], [752, 1.83]]}, {"at": "q = (1/2, 1/4, 0)", "percent_of_zone": 25.0, "modes_as_cm-1_and_gruneisen_parameter": [[131, 2.3], [132, 2.4], [150, 2.1], [192, 1.64], [194, 2.55], [244, 1.94], [278, 2.08], [310, 1.83], [325, 1.5], [329, 2.57], [382, 1.24], [483, 1.1], [489, 3.0], [605, 2.56], [753, 1.8]]}, {"at": "q = (1/2, 1/4, 1/4)", "percent_of_zone": 25.0, "modes_as_cm-1_and_gruneisen_parameter": [[131, 2.5], [145, 2.2], [147, 2.0], [178, 2.51], [193, 2.24], [195, 2.72], [285, 2.29], [286, 1.85], [342, 1.5], [374, 2.37], [405, 1.27], [468, 2.96], [468, 1.09], [518, 3.05], [781, 1.78]]}, {"at": "q = (1/2, 1/2, 1/4)", "percent_of_zone": 12.5, "modes_as_cm-1_and_gruneisen_parameter": [[71, 10.0], [147, 2.1], [149, 2.2], [149, 2.2], [181, 2.65], [181, 2.65], [276, 2.09], [348, 1.49], [348, 1.49], [352, 6.38], [420, 1.12], [420, 1.12], [454, 1.19], [493, 3.25], [791, 1.76]]}]}, "measured": ["Measured: bulk modulus 203 GPa (powder, synchrotron X-ray diffraction at 22-55 GPa).", "Measured: bulk modulus 194 GPa (powder X-ray diffraction in a diamond anvil cell).", "Measured on SrGeO3 (triclinic, P-1): density 4.47 g/cm³ (direct density measurement).", "Measured on SrGeO3 (C2/c): volume 15.91 Å³/atom (293 K, diffraction)."], "structure": {"cell": {"a": 3.803}, "sites": [["Sr", "1a", 0, 0, 0], ["Ge", "1b", 0.5, 0.5, 0.5], ["O", "3c", 0, 0.5, 0.5]], "relaxed_in": "r²SCAN", "starting_structure": "a measured one from the Crystallography Open Database"}, "ground_state": {"method": "r²SCAN", "program": "dft", "energy_above_hull_meV_per_atom": 84, "magnetic_order": "none"}, "notes_on_the_results": {"notes": ["As a check, a set that samples the zone more coarsely (2 special wavevectors, in supercells of up to 20 atoms) gives a mean coefficient of 11.3 × 10⁻⁶/K and a mean Grüneisen parameter of 2.10, both at 300 K. Both sets were chosen by the learned potential PET-MAD, which gives 11.5 × 10⁻⁶/K for the mean coefficient at 300 K, on a structure that the potential relaxed and DFT didn't.", "In the coarser set of wavevectors, the Grüneisen parameters of the groups of modes differ by up to 0.15, and their mean frequencies by up to 2%.", "No mode at these wavevectors has a negative Grüneisen parameter.", "In DFT the crystal has no imaginary mode at the wavevectors that were calculated for these numbers, near the volume that zero-point motion gives it. It is stable throughout the zone in the learned potential PET-MAD, on a structure that the potential relaxed and DFT didn't. But in the learned potentials PET-OMAD and PET-OMat, which relax the structure in place of DFT, the crystal has imaginary modes of 44i and 51i cm⁻¹ at rest or under a slight strain. None of the distortions that DFT tried, which a separate search in learned potentials chose and which were frozen in with nothing relaxed, lowers its energy by as much as 0.3 meV per atom. If it has a very soft mode after all, so few wavevectors miss what that adds.", "A separate calculation of its harmonic spectrum, by frozen waves, found no imaginary mode at its own wavevectors.", "The remaining notes are on the crystal's structure and ground state.", "The crystal lies 84 meV per atom above another structure of this formula, a measured one (COD 1530475) in space group P-1.", "At its size, the gap in r²SCAN is typically 20 to 40% too narrow, by our tests, and can be under half the real one."]}, "run_times": {"this_property": ["The learned potential PET-OMAD, relaxation, and quasi-harmonic phonons in supercells (5-atom unit cell): 30 s on 4 vCPUs (Intel Xeon).", "The learned potential PET-MAD, relaxation, and quasi-harmonic phonons in supercells (5-atom unit cell): 48 s on 4 vCPUs (Intel Xeon).", "The learned potential PET-OMat, relaxation, and quasi-harmonic phonons in supercells (5-atom unit cell): 30 s on 4 vCPUs (Intel Xeon).", "The learned potential PET-MAD, search for soft phonons and shears in small supercells, with nothing relaxed (5-atom unit cell, 13 irreducible q-points): 35 s on 4 vCPUs (Intel Xeon).", "The learned potential PET-OMat, search for soft phonons and shears in small supercells, with nothing relaxed (5-atom unit cell, 13 irreducible q-points): 24 s on 4 vCPUs (Intel Xeon).", "r²SCAN single point, 14 runs: from 5 s (5 atoms, 11×11×11 k-mesh) to 33 s (20 atoms, 200 k-points) on 4 vCPUs, summing to 3.1 min.", "r²SCAN single point, 26 runs (20 atoms): from 15 s (224 k-points) to 40 s (280 k-points) on 16 vCPUs, summing to 10 min.", "Together these used 3.1 vCPU-hours."]}}